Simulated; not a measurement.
{"formula": "Sr2LaTa3O11", "space_group": "Immm", "property": "surface energy and band edges", "of": {"face": "(1 0 0)", "termination": "Sr2LaTa3O11, with Sr2LaTa3O11 at 1.98 Å beneath it as cut"}, "method": {"name": "r²SCAN on a slab, with HSE06 for the band edges that are marked so", "program": "dft", "known_error": "In our tests on ten faces, ionisation energies were on average 0.4 eV off in HSE06 and 0.8 in r²SCAN, and up to 1.1 and 1.7 too low (MgO), and seven faces' affinities 0.3 and 0.4 eV off on average, and up to 0.9 and 1.2; the surface energy is untested."}, "notes": ["The band edges are the crystal's own, and leave out the face's states in the gap.", "The slab is bare and stoichiometric. A learned potential (PET-OMat) chose its cut and starting positions, from which r²SCAN relaxed it, with its middle held. A reconstruction may have been missed.", "The values leave out spin–orbit coupling.", "The remaining notes are on the crystal's structure and ground state.", "In a wide-gap oxide of Ti, V, Nb, Ta, Mo or W, the gap in r²SCAN is typically 0 to 15% below the measured edge of absorption, by our tests."], "values": {"surface_energy_J_per_m2": 1.24, "ionisation_energy_eV": 5.48, "electron_affinity_eV": 1.89, "ionisation_energy_hse06_eV": 6.19, "electron_affinity_hse06_eV": 1.6, "gap_at_face_eV": 2.56, "filled_surface_states_above_valence_top_eV": 0.43, "empty_surface_states_below_conduction_bottom_eV": 0.6, "tensile_surface_stress_averaged_over_directions_N_per_m": 1.5, "outer_atoms_move_out_from_slab_middle_A": {"O": {"least": -0.06, "greatest": 0.07}, "Ta": -0.13, "Sr": -0.05, "La": -0.26}}, "structure": {"cell": {"a": 3.956, "b": 5.705, "c": 21.598}, "sites": [["Sr", "4i", 0, 0, 0.2962], ["La", "2b", 0, 0.5, 0.5], ["Ta", "2d", 0.5, 0, 0.5], ["Ta", "4i", 0, 0, 0.1356], ["O", "2c", 0.5, 0.5, 0], ["O", "4j", 0.5, 0, 0.1207], ["O", "8l", 0, 0.2366, 0.0596], ["O", "8l", 0, 0.2376, 0.1948]], "relaxed_in": "r²SCAN", "starting_structure": "a calculated one from the Materials Project", "slab": {"atoms": 153, "thickness_A": 17.8, "surface_cell": {"a": 5.7, "b": 21.6, "gamma": 90.0}}}, "ground_state": {"method": "r²SCAN", "program": "dft", "energy_above_hull_meV_per_atom": 24, "magnetic_order": "none"}, "notes_on_the_results": {"notes": ["The cut breaks 6.5 La–O (2.72 Å), 6.5 Sr–O (2.49 Å) and 4.9 Ta–O (1.98 to 2.00 Å) bonds per nm², for the two new faces together."]}, "run_times": {"this_property": ["The learned potential PET-OMat, first guess at the structure, which DFT may not use (17 atoms): 8 s on 4 vCPUs (Intel Xeon).", "The learned potential PET-OMat, screening and relaxations of candidate slabs, 4 runs: from 2.7 min (at most 128 atoms, 1 face) to 16 min (at most 128 atoms, 13 faces) on 16 vCPUs, summing to 31 min.", "r²SCAN relaxation in a fixed cell (17 atoms, 15 k-points, cell with vacuum, 5 steps): 13 s on 4 vCPUs (AMD EPYC).", "r²SCAN relaxation in a fixed cell, 5 runs (cell with vacuum): from 13 s (34 atoms, 15 k-points, 4 steps) to 1.7 min (153 atoms, 3 k-points, 9 steps) on 16 vCPUs (AMD EPYC), summing to 4.8 min.", "r²SCAN single point, 6 runs: from 11 s (17 atoms, 12 k-points, cell with vacuum) to 52 s (34 atoms, 24 k-points, cell with vacuum) on 4 vCPUs (AMD EPYC), summing to 2.4 min.", "r²SCAN single point, 6 runs (cell with vacuum): from 19 s (68 atoms, 4 k-points) to 81 s (153 atoms, 4 k-points) on 16 vCPUs (AMD EPYC), summing to 3.8 min.", "r²SCAN single point with band energies, 3 runs (cell with vacuum): from 24 s (34 atoms, 24 k-points, bands at 33 k-points) to 2.9 min (153 atoms, 4 k-points, bands at 13 k-points) on 16 vCPUs (AMD EPYC), summing to 4.8 min.", "r²SCAN single point with band energies, 2 runs (17 atoms, bands at 1 k-point): 7 s (25 k-points) and 10 s (36 k-points) on 4 vCPUs (AMD EPYC).", "HSE06 single point with band energies (17 atoms, 25 k-points, bands at 7 k-points): 16 s on 16 vCPUs (AMD EPYC).", "HSE06 single point, 2 runs (cell with vacuum): 68 s (17 atoms, 12 k-points) and 27 min (68 atoms, 4 k-points) on 16 vCPUs (AMD EPYC).", "HSE06 single point (102 atoms, 3 k-points, cell with vacuum): 34 min on 32 vCPUs (AMD EPYC).", "Together these used 38 vCPU-hours.", "These runs were for 3 cuts of its faces together."]}}